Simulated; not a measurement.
{"material": "amorphous Si₂N₂O", "defect": "Pd in place of Si", "method": "These results are calculated by density functional theory, in the hybrid HSE06 unless a key names another functional. The film is modelled by 6 periodic cells, with no surface, which were chosen from 32 for a low energy, a wide gap and few dangling bonds. First the learned potential PET-MAD-S 1.6 quenched 1 from the melt at about 60 K/ps, with springs to keep hot anions from pairing; learned NEP potentials quenched 5 from the melt at about 4 K/ps and a chosen density, with springs against gas molecules, and the learned PET-MAD-S 1.6 annealed those. r²SCAN then aged each by keeping whichever of over 100 local disturbances lowered it, and r²SCAN+rVV10 relaxed it to zero stress. Plain r²SCAN then relaxed its atoms once more. Each site is a random Si atom of a cell. The film only relaxes about the defect, and isn't melted or annealed with it, so an impurity that was there during growth may be bonded otherwise. Our plane-wave PAW DFT code relaxed each charge at fixed volume and spin, first in r²SCAN (500 eV) from distorted starts and from the neighbouring charges' structures, and then in HSE06 (450 eV) from the best of those, at the k-point (¼, ¼, ¼), with Γ too for the band edges. Spin–orbit coupling and zero-point motion are left out. Charged cells have Kumagai and Oba's correction, and vertical levels that of Gake et al., both in our own code, with the film's dielectric constants from perturbation theory in r²SCAN, at Γ in one to three of its cells.", "known_error": "In our tests, mostly on vacancies, H and main-group guests in oxides and nitrides, a site's thermodynamic level in HSE06 moved by 0.05 eV in VASP at the same structures (root mean square), by 0.2 in a cell four times as large, and by 0.2 with 60% more starts, which moved a mean of six sites by 0.1. Most hardly moved, and a few by 1 eV or more. Those starts moved HSE06's vertical levels by 0.4 eV, and formation energies in both HSE06 and r²SCAN by 0.2, apart from two sites in Si₃N₄. Where we compared them, HSE06's gaps of such cells lay from about 1.5 eV under measured ones (SiO₂ and AlN) to about 1 over (Nb₂O₅), so whether a level near an edge is in a real film's gap isn't settled.", "check_against_measurements": "We found no measured level of an identified defect in an amorphous nitride. In HSE06, eleven vertical levels in amorphous oxides were 0.9 eV from measured absorption, photoemission and detrapping energies (root mean square), which misses our bar of 0.6, though an absorption also has the attraction that these leave out. The error in a change was 1.2 eV, against 2.1 for predicting none. HSE06's thermodynamic levels in two silicate glasses failed against redox potentials in melts: under 80% of pairs were in order, and changes were worse than predicting none. A melt compensates each charge and these cells don't, and the errors follow the defect's charge, by about 1 eV for each unit.", "definitions": "A level is the Fermi level at which two relaxed charges are equal in energy, whatever barrier lies between them. A vertical level keeps the atoms of its first charge, and has no attraction between electron and hole. Each method's edges are its own highest filled and lowest empty levels of the same cell with nothing added. They can be tail states, and they and the film's own traps can lie on the miscoordinated atoms that a fast quench leaves. U is the level at which a charge gains an electron less that at which it loses one. It is given only at sites where every carrier is on or beside the defect, and the spin on the Pd changes in both steps with no bond between anions made or broken, so its mean needn't be the difference of the mean levels. A carrier counts as spread if under about half of it lies in a sphere of 15 atoms' volume. So small a cell can't hold a shallow, hydrogen-like state. A state with no unpaired electron is spin-restricted. Each method has its own state of each charge, which is the lowest that it found, except that one with a spread carrier has to be 0.7 eV lower to count, and one with a carrier trapped elsewhere 0.5 eV. Charges that weren't tried can be lower, as the film itself can trap further carriers. A bond is any contact within 0.45 Å of the covalent radii's sum that no third atom bridges at over 80°. Formation energies have the Fermi level at the method's own valence edge, and exchange atoms with fcc Pd and Si. They leave out what the glass itself gained, where undoing the defect shows a gain. If the Pd held all the change, its formal valence would be the charge plus 4. An atom's spin or share is that in its Voronoi cell.", "charges_tried": ["+1", "0", "−1", "−2"], "charges_left_out_as_too_large_for_the_cell": ["−3", "−4"], "site": "2 of 6", "place_angstrom": [4.48, 3.11, 2.29], "bonds_of_the_Si_that_was_there_in_r2scan": "O at 1.61, N at 1.65, N at 1.67, O at 1.86 Å", "the_host_cells_atoms_by_number_of_bonds_in_r2scan": {"N": {"3": 44}, "O": {"2": 21, "3": 1}, "Si": {"4": 43, "5": 1}}, "structure_before_relaxing_made_from_the_r2scan_host": {"lattice_angstrom": [[11.263, -0.016, 0.034], [-0.017, 10.903, 0.056], [0.034, 0.056, 10.665]], "positions_angstrom": {"N1": [6.02, 0.72, 3.54], "N2": [8.65, 7.94, 7.77], "N3": [4.71, 7.51, 4.01], "N4": [7.74, 3.04, 8.18], "N5": [6.32, 3.41, 5.76], "N6": [2.37, 7.29, 5.45], "N7": [6.5, 10.7, 0.97], "N8": [9.62, 5.68, 1.91], "N9": [10.69, 3.6, 8.2], "N10": [6.73, 6.62, 5.93], "N11": [1.25, 10.53, 1.09], "N12": [2.36, 8.03, 0.31], "N13": [1.79, 3.39, 8.07], "N14": [4.74, 6.95, 9.86], "N15": [2.64, 7.97, 8.29], "N16": [6.69, 5.69, 8.48], "N17": [4.61, 8.49, 6.54], "N18": [7.08, 6.24, 0.83], "N19": [3.99, 10.61, 2.2], "N20": [11.16, 1.14, 9.6], "N21": [6.16, 3.87, 10.51], "N22": [10.05, 3.63, 3.53], "N23": [0.13, 8.1, 6.72], "N24": [7.45, 0.67, 6.04], "N25": [9.88, 1.01, 4.5], "N26": [3.45, 3.3, 0.99], "N27": [0.91, 2.76, 0.24], "N28": [10.05, 10.53, 7.37], "N29": [9.3, 9.41, 5.38], "N30": [0.41, 9.38, 9.29], "N31": [7.08, 8.58, 10.02], "N32": [9.05, 10.04, 9.87], "N33": [0.37, 3.45, 5.36], "N34": [3.88, 5.75, 7.33], "N35": [4.93, 4.99, 4.56], "N36": [2.87, 6.47, 2.73], "N37": [0.07, 6.18, 4.13], "N38": [4.34, 9.75, 10.13], "N39": [4.14, 2.52, 3.79], "N40": [4.3, 4.11, 8.98], "N41": [4.5, 10.82, 5.25], "N42": [9.05, 2.83, 6.14], "N43": [6.81, 9.15, 4.66], "N44": [0.33, 7.7, 1.61], "O45": [0.87, 5.58, 6.73], "O46": [2.13, 9.99, 6.81], "O47": [8.67, 4.71, 10.08], "O48": [5.34, 8.25, 1.4], "O49": [2.15, 9.01, 3.32], "O50": [10.62, 1.09, 1.84], "O51": [9.45, 7.24, 10.31], "O52": [1.65, 5.37, 0.57], "O53": [4.24, 11.06, 7.78], "O54": [6.55, 0.19, 8.98], "O55": [9.15, 7.69, 3.39], "O56": [7.66, 3.94, 2.01], "O57": [3.64, 3.22, 6.32], "O58": [5.13, 4.85, 2.14], "O59": [8.9, 5.35, 7.1], "O60": [8.79, 10.11, 2.89], "O61": [8.21, 1.54, 2.19], "O62": [2.38, 0.68, 3.57], "O63": [4.5, 1.57, 9.88], "O64": [5.68, 2.27, 1.63], "O65": [7.86, 5.13, 4.17], "O66": [1.39, 3.97, 2.74], "Si67": [9.17, 3.78, 7.54], "Si68": [4.98, 9.83, 1.1], "Si69": [5.76, 7.96, 5.31], "Si70": [3.78, 10.08, 6.59], "Si71": [7.27, 4.25, 9.29], "Si72": [7.35, 10.28, 10.2], "Si73": [10.47, 6.95, 2.75], "Si74": [2.31, 10.43, 2.49], "Si75": [4.16, 0.69, 3.67], "Si76": [7.44, 2.35, 6.53], "Si77": [3.55, 8.22, 9.74], "Si78": [7.74, 6.49, 7.34], "Si79": [1.84, 6.79, 1.35], "Si80": [8.65, 8.37, 9.45], "Si81": [8.77, 5.95, 0.44], "Si82": [2.97, 7.76, 3.92], "Si83": [6.52, 4.7, 1.21], "Si84": [4.6, 3.12, 10.29], "Si85": [6.26, 10.78, 5.0], "Si86": [4.7, 3.4, 5.12], "Si87": [1.82, 3.86, 1.15], "Si88": [3.39, 7.29, 6.86], "Si89": [8.44, 8.99, 4.02], "Si90": [8.8, 4.58, 2.96], "Si91": [10.44, 10.63, 9.03], "Si92": [3.3, 4.08, 7.65], "Si93": [0.54, 2.77, 9.19], "Si94": [6.69, 1.04, 2.08], "Si95": [9.17, 0.13, 5.87], "Si96": [4.92, 0.19, 9.16], "Si97": [4.42, 5.98, 3.3], "Si98": [4.96, 5.7, 8.7], "Si99": [6.57, 5.06, 5.15], "Si100": [0.39, 1.11, 0.57], "Si101": [9.43, 0.71, 2.86], "Si102": [6.05, 7.44, 0.16], "Si103": [0.29, 4.42, 3.88], "Si104": [0.62, 4.0, 6.96], "Si105": [0.92, 8.96, 0.34], "Si106": [0.73, 6.83, 5.68], "Si107": [1.29, 8.92, 7.8], "Si108": [9.85, 8.82, 6.84], "Si109": [10.15, 2.64, 4.91], "Pd110": [4.48, 3.11, 2.29]}}, "gap_in_hse06_ev": 4.63, "gap_in_r2scan_ev": 3.67, "levels": [{"charges": "+1/0", "above_valence_edge_in_hse06_ev": 0.59, "below_conduction_edge_in_hse06_ev": 4.03, "above_valence_edge_in_r2scan_ev": 0.12}, {"charges": "0/−1", "above_valence_edge_in_hse06_ev": 2.04, "below_conduction_edge_in_hse06_ev": 2.58, "above_valence_edge_in_r2scan_ev": 1.13, "notes_on_hse06": ["Here the spin changes on the atoms beside the Pd, and hardly on the Pd itself."]}, {"charges": "−1/−2", "above_valence_edge_in_hse06_ev": 2.59, "below_conduction_edge_in_hse06_ev": 2.04, "above_valence_edge_in_r2scan_ev": 2.01, "notes_on_hse06": ["Here the spin changes on the atoms beside the Pd, and hardly on the Pd itself."]}], "vertical_levels": [{"from_charge": "+1", "to_charge": "0", "above_valence_edge_in_hse06_ev": 1.45, "below_conduction_edge_in_hse06_ev": 3.18}, {"from_charge": "0", "to_charge": "+1", "above_valence_edge_in_hse06_ev": -0.19, "below_conduction_edge_in_hse06_ev": 4.82, "notes_on_hse06": ["Here it lies within the valence band."]}, {"from_charge": "0", "to_charge": "−1", "above_valence_edge_in_hse06_ev": 3.38, "below_conduction_edge_in_hse06_ev": 1.25}, {"from_charge": "−1", "to_charge": "−2", "above_valence_edge_in_hse06_ev": 3.55, "below_conduction_edge_in_hse06_ev": 1.08}, {"from_charge": "−2", "to_charge": "−1", "above_valence_edge_in_hse06_ev": 1.53, "below_conduction_edge_in_hse06_ev": 3.1}], "states_in_hse06": [{"charge": "+1", "unpaired_electrons": 1, "carriers": "on or beside the defect", "lowest_of_the_charges_tried_at_fermi_levels": "below 0.59 eV", "formation_energy_in_r2scan_ev": 5.71, "correction_included_in_hse06_ev": 0.4, "bonds_of_the_added_Pd": "N at 1.89, O at 1.94, N at 2.01 Å", "new_bonds_between_anions": ["N1–N39 at 1.50 Å"], "atoms_with_most_spin": [{"atom": "N26", "spin": 0.69, "from_the_added_atom_angstrom": 1.9, "bonds": "Si at 1.74, Si at 1.82, Pd at 1.89 Å"}, {"atom": "Pd110", "spin": 0.16}], "unpaired_electrons_tried_in_either_method": [1, 3, 5], "starts": {"HSE06": 3, "r²SCAN": 21}, "largest_force_ev_per_angstrom": 0.017, "relaxed_positions_of_atoms_that_moved_over_0.15_angstrom": {"N1": [5.92, 1.05, 3.68], "N5": [6.48, 3.49, 5.8], "N19": [3.95, 10.47, 2.32], "N26": [3.38, 3.51, 0.78], "N35": [5.09, 4.85, 4.32], "N39": [4.77, 1.95, 4.04], "N40": [4.49, 3.99, 8.91], "N41": [4.51, 10.62, 5.29], "O50": [10.5, 1.13, 1.75], "O52": [1.47, 5.45, 0.6], "O54": [6.55, 0.27, 9.14], "O56": [7.52, 4.03, 2.17], "O57": [3.73, 3.21, 6.19], "O58": [5.07, 5.35, 1.82], "O64": [5.43, 2.23, 1.45], "O65": [8.05, 5.2, 4.25], "Si70": [3.82, 9.95, 6.68], "Si75": [3.95, 0.42, 3.8], "Si84": [4.77, 3.07, 10.33], "Si86": [4.93, 3.35, 5.13], "Si87": [1.72, 3.95, 1.09], "Si92": [3.42, 3.99, 7.61], "Si94": [6.54, 1.17, 2.04], "Pd110": [3.88, 2.8, 2.46]}}, {"charge": "0", "unpaired_electrons": 0, "carriers": "on or beside the defect", "lowest_of_the_charges_tried_at_fermi_levels": "above 0.59 eV and below 2.04 eV", "formation_energy_in_r2scan_ev": 5.83, "bonds_of_the_added_Pd": "N at 1.94, O at 1.95, N at 2.04 Å", "new_bonds_between_anions": ["N1–N39 at 1.50 Å"], "other_minima": [{"uncorrected_energy_over_this_in_hse06_ev": 0.87, "unpaired_electrons": 2}], "unpaired_electrons_tried_in_either_method": [0, 2, 4], "starts": {"HSE06": 2, "r²SCAN": 20}, "largest_force_ev_per_angstrom": 0.013, "relaxed_positions_of_atoms_that_moved_over_0.15_angstrom": {"N1": [5.91, 1.04, 3.69], "N5": [6.47, 3.5, 5.81], "N18": [7.2, 6.26, 0.73], "N19": [3.94, 10.47, 2.32], "N26": [3.41, 3.58, 0.77], "N35": [5.08, 4.86, 4.34], "N39": [4.78, 1.94, 4.09], "N40": [4.48, 3.99, 8.91], "N41": [4.5, 10.59, 5.27], "O50": [10.49, 1.1, 1.75], "O52": [1.41, 5.44, 0.62], "O54": [6.56, 0.24, 9.12], "O56": [7.54, 4.02, 2.15], "O57": [3.71, 3.22, 6.19], "O58": [5.14, 5.43, 1.86], "O61": [8.07, 1.58, 2.25], "O64": [5.43, 2.24, 1.49], "O65": [8.04, 5.19, 4.24], "Si70": [3.81, 9.95, 6.68], "Si75": [3.95, 0.44, 3.8], "Si86": [4.92, 3.35, 5.13], "Si92": [3.41, 3.99, 7.62], "Si94": [6.52, 1.18, 2.04], "Pd110": [3.86, 2.81, 2.49]}}, {"charge": "−1", "unpaired_electrons": 1, "carriers": "on or beside the defect", "lowest_of_the_charges_tried_at_fermi_levels": "above 2.04 eV and below 2.59 eV", "formation_energy_in_r2scan_ev": 6.96, "correction_included_in_hse06_ev": 0.13, "bonds_of_the_added_Pd": "N at 1.93, N at 1.96, O at 2.02, O at 2.42 Å", "atoms_with_most_spin": [{"atom": "N39", "spin": 0.65, "from_the_added_atom_angstrom": 1.9, "bonds": "Si at 1.68, Si at 1.74, Pd at 1.93 Å"}, {"atom": "N1", "spin": 0.18, "from_the_added_atom_angstrom": 3.3, "bonds": "Si at 1.67, Si at 1.68, Si at 1.84 Å"}], "other_minima": [{"uncorrected_energy_over_this_in_hse06_ev": 0.29, "unpaired_electrons": 1}, {"uncorrected_energy_over_this_in_hse06_ev": 0.75, "unpaired_electrons": 3}], "unpaired_electrons_tried_in_either_method": [1, 3], "starts": {"HSE06": 3, "r²SCAN": 25}, "largest_force_ev_per_angstrom": 0.022, "relaxed_positions_of_atoms_that_moved_over_0.15_angstrom": {"N18": [7.2, 6.26, 0.73], "N19": [3.95, 10.46, 2.24], "N26": [3.37, 3.6, 0.71], "N35": [5.05, 4.9, 4.38], "N39": [4.24, 2.18, 4.2], "N40": [4.5, 4.02, 8.97], "N41": [4.53, 10.59, 5.25], "O50": [10.46, 1.06, 1.75], "O52": [1.38, 5.46, 0.63], "O56": [7.54, 4.04, 2.18], "O58": [5.14, 5.43, 1.88], "O61": [8.05, 1.6, 2.19], "O64": [5.36, 2.27, 1.55], "O65": [8.03, 5.17, 4.28], "Si75": [4.13, 0.51, 3.73], "Si84": [4.71, 3.1, 10.43], "Si87": [1.78, 3.94, 1.03], "Si94": [6.49, 1.16, 2.02], "Si101": [9.29, 0.75, 2.81], "Pd110": [3.7, 2.91, 2.5]}}, {"charge": "−2", "unpaired_electrons": 0, "carriers": "on or beside the defect", "lowest_of_the_charges_tried_at_fermi_levels": "above 2.59 eV", "formation_energy_in_r2scan_ev": 8.97, "correction_included_in_hse06_ev": 0.81, "bonds_of_the_added_Pd": "N at 1.95, N at 1.98, O at 2.10, N at 2.11 Å", "other_minima": [{"uncorrected_energy_over_this_in_hse06_ev": 0.49, "unpaired_electrons": 2}], "unpaired_electrons_tried_in_either_method": [0, 2], "starts": {"HSE06": 3, "r²SCAN": 17}, "largest_force_ev_per_angstrom": 0.041, "relaxed_positions_of_atoms_that_moved_over_0.15_angstrom": {"N7": [6.57, 10.57, 1.0], "N18": [7.22, 6.31, 0.76], "N35": [5.03, 4.91, 4.38], "N39": [4.04, 2.41, 4.03], "N40": [4.32, 4.07, 9.21], "O56": [7.5, 4.06, 2.18], "O57": [3.8, 3.19, 6.52], "O58": [5.12, 5.57, 1.84], "O63": [4.44, 1.58, 9.74], "O64": [5.61, 2.05, 1.2], "O65": [7.99, 5.22, 4.26], "Si83": [6.48, 4.87, 1.24], "Si84": [4.74, 2.95, 10.62], "Si92": [3.37, 4.01, 7.84], "Si94": [6.62, 1.08, 1.94], "Pd110": [4.42, 3.78, 2.71]}}]}